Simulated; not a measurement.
{"formula": "Ru2NbGa", "space_group": "P4/mmm", "property": "optical response and colour of a metal", "method": {"name": "r²SCAN", "program": "dft", "known_error": "In our tests on 21 metals, its reflectance near 633 nm missed the measured one by 4 percentage points in the median, but by 19 to 28 in copper, TiN and AuAl₂, and in an earlier test by 38 in VN."}, "notes": ["The spectrum is that of independent particles, without local fields or spin–orbit coupling. The free electrons' damping isn't calculated, but taken as 0.1 eV. The transitions between bands are smeared by 0.1 eV, and their lifetimes, which would smooth peaks and dips, are left out.", "A reflectance is a flat surface's at normal incidence, and the colour is that of its mirror reflection in daylight. They and ε are means over polarisations. The film is free-standing and has that mean ε, and the sunlight is AM1.5G. The sphere is far smaller than the wavelength, and a value for a range is a mean over photon energy.", "The lowest plasmon is taken as the first energy at which ε₁ rises through zero with an ε₂ under 2, or under 5 if that zero is sharp. The strongest peak of energy loss can lie far higher. Over 8 eV ε₁ often grazes zero, so the plasmon can be many eV wide, and another zero could have counted. Its energy hasn't been tested against measurement."], "values": {"unscreened_plasma_energy_of_free_electrons_eV": 3.86, "least_unscreened_plasma_energy_over_polarisations_eV": 2.2, "polarisation_of_plasmon_and_onset": "across c", "lowest_plasmon_eV": 14.03, "interband_onset_eV": null, "reflectance_percent": {"450 nm": 55, "550 nm": 58, "633 nm": 56, "650 nm": 55}, "permittivity_at_633_nm": {"ε1": 24, "ε2": 29}, "interband_ε2": {"0.5 eV": 20, "0.75 eV": 12, "1 eV": 13, "1.25 eV": 18, "1.5 eV": 24, "2 eV": 31, "3 eV": 28, "5 eV": 15}, "colour_CIELAB": {"L*": 80, "a*": -2, "b*": 1, "C*": 2}, "sunlight_absorbed_by_an_opaque_piece_percent": 45, "daylight_through_a_10_nm_film_percent": 12, "width_of_hyperbolic_range_eV": 0.0, "absorption_of_a_small_sphere_in_water_um2_per_um3": {"400 to 700 nm": 7.0, "700 to 1350 nm": 2.6}, "mean_interband_ε2_from_800_to_2500_nm": 17}, "structure": {"cell": {"a": 3.123, "c": 6.017}, "sites": [["Ru", "2g", 0, 0, 0.2554], ["Nb", "1c", 0.5, 0.5, 0], ["Ga", "1d", 0.5, 0.5, 0.5]], "relaxed_in": "r²SCAN", "starting_structure": "a calculated one from the Open Quantum Materials Database"}, "ground_state": {"method": "r²SCAN", "program": "dft", "energy_above_hull_meV_per_atom": 108, "magnetic_order": "none"}, "notes_on_the_results": {"notes": ["The free electrons' plasma energy is 3.86 eV (4.5 across c and 2.2 along c). The plasmon is given for light polarised across c, where the crystal conducts best. That polarisation's ε₁ first rises through zero at 0.81 eV, but with an ε₂ of 17 that is too damped to count as a plasmon. The lowest zero that is sharp, or has little loss, is the plasmon at 14.03 eV.", "Up to 8 eV, the mean ε₂ of the transitions between bands has local peaks of 21 at 0.5 eV and 33 at 2.2 eV. For light polarised across c, the ε₂ of the transitions between bands is already over 1 at 0.3 eV, the lowest energy that is looked at, so no onset is given. A clear window, in which it stays under 1 just above the plasmon, is looked for only where the plasmon lies under 5 eV.", "The absorption of a small sphere of it in water has no strong, clear peak between 0.5 and 5 eV, but rises to 36 μm² per μm³ by 5 eV. The sphere's plasmon needs ε₁ near −3.5 and a small ε₂.", "From 3.25 eV to 4.03 eV, ε₁ is negative for one polarisation and positive for another, and that is the widest of several such stretches. But to count as hyperbolic it has to be larger in size than ε₂ in both, and no such range is 0.05 eV wide. Within that stretch it comes nearest at 3.68 eV, where ε is −3.5 + 20i across c and 7.8 + 22i along c.", "The remaining notes are on the crystal's structure and ground state.", "The crystal lies 108 meV per atom above another structure of this formula, one from the Materials Project in space group Fm-3m."]}, "run_times": {"this_property": ["r²SCAN single point with independent-particle optics (4 atoms, 980 k-points, 245-point k-mesh for the optics, 64 bands, k·p interpolation between the k-points): 23 s on 4 vCPUs (AMD EPYC)."]}}